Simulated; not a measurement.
{"formula": "CsCaGaS3", "space_group": "Cmcm", "property": "spin–orbit splittings at the band edges", "method": {"name": "r²SCAN with spin–orbit coupling", "program": "dft", "known_error": "In our tests on 11 semiconductors with no atom heavier than tellurium, r²SCAN's split-off energies were typically 5% under the measured ones (in Carrier and Wei, arXiv:cond-mat/0403409), while its gaps are usually too narrow, and its spin splittings have had only one test against measurement (Sakano et al., arXiv:1205.3005)."}, "notes": ["The bands, and so the gap, were made self-consistent with spin–orbit coupling, with no atom moved.", "The crystal has an inversion, which with time reversal keeps every level twofold, so no band's spins are split.", "The remaining notes are on the crystal's structure and ground state.", "The gap in r²SCAN+rVV10 is typically 20 to 30% too narrow, by our tests."], "values": {"r²SCAN_gap_without_the_coupling_eV": 2.44, "r²SCAN_gap_with_the_coupling_eV": 2.43, "valence_top_at": "Γ", "conduction_bottom_at": "Γ", "valence_spin_splitting_meV": 0, "valence_spin_splitting_coefficient_α_eV_Å": 0, "conduction_spin_splitting_meV": 0, "conduction_spin_splitting_coefficient_α_eV_Å": 0}, "structure": {"cell": {"a": 3.965, "b": 15.426, "c": 10.875}, "sites": [["Cs", "4c", 0, 0.2657, 0.25], ["Ca", "4a", 0, 0, 0], ["Ga", "4c", 0, 0.5473, 0.25], ["S", "4c", 0, 0.955, 0.25], ["S", "8f", 0, 0.3813, 0.5725]], "relaxed_in": "r²SCAN+rVV10", "starting_structure": "a calculated one from the Open Quantum Materials Database"}, "ground_state": {"method": "r²SCAN+rVV10", "program": "dft", "energy_above_hull_meV_per_atom": 59, "magnetic_order": "none"}, "notes_on_the_results": {"notes": ["Without the coupling, neither edge is a threefold level that lies clear of the other bands, so no split-off energy is given."]}, "run_times": {"this_property": ["r²SCAN single point, 2 runs (12 atoms): 12 s (48 k-points) and 24 s (120 k-points) on 4 vCPUs (Intel Xeon).", "r²SCAN single point with band energies (12 atoms, 48 k-points, bands at 66 k-points): 11 s on 16 vCPUs (Intel Xeon).", "r²SCAN single point with band energies (12 atoms, 48 k-points, bands at 20 k-points): 24 s on 4 vCPUs (Intel Xeon).", "r²SCAN+SOC single point with band energies (12 atoms, 48 k-points, with a search for the band edges over many further k-points): 20 s on 16 vCPUs (Intel Xeon).", "Together these used 12 vCPU-minutes."]}}